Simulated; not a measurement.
{"formula": "CaYAgZn", "space_group": "P4mm", "property": "surface energy and work function", "of": {"face": "(1 0 0)", "terminations": ["AgZn, with CaY at 1.81 Å beneath it as cut", "CaY, with AgZn at 1.81 Å beneath it as cut"]}, "method": {"name": "r²SCAN on a slab", "program": "dft", "known_error": "In our r²SCAN tests, work functions were 0.2 eV too low on average and up to 0.7 (37 faces of 16 crystals), and five elements' mean surface energies within 21% of measurement; compounds' are untested."}, "notes": ["The surface stress is rough: in our test on one face of a metal, it went from 0.8 to 1.9 N/m with the mesh and the thickness.", "The cut breaks 7.6 Ca–Ag (3.25 Å), 7.6 Ca–Zn (3.22 Å), 7.6 Y–Ag (3.09 Å), 7.6 Y–Zn (3.04 Å), 3.8 Ag–Ag (3.62 Å), 3.8 Ca–Ca (3.62 Å) and 3.8 Y–Y (3.62 Å) bonds per nm², for the two new faces together.", "The slab's two sides differ, so its energy and stress are their means, and any pair of numbers is in the order of the terminations.", "The slab is bare and stoichiometric. A learned potential (PET-OMat) chose its cut and starting positions, from which r²SCAN relaxed it, with its middle held. A reconstruction may have been missed, and no other thickness was tried."], "structure": {"cell": {"a": 3.622, "c": 7.307}, "sites": [["Ca", "1a", 0, 0, 0], ["Y", "1a", 0, 0, 0.4904], ["Ag", "1b", 0.5, 0.5, 0.7266], ["Zn", "1b", 0.5, 0.5, 0.2664]], "relaxed_in": "r²SCAN", "starting_structure": "a calculated one from the Alexandria database", "slab": {"atoms": 16, "thickness_A": 14.5, "surface_cell": {"a": 3.62, "b": 7.31, "gamma": 90.0}}}, "values": {"mean_surface_energy_J_per_m2": 1.09, "work_function_eV": [3.88, 3.11], "mean_tensile_surface_stress_averaged_over_directions_N_per_m": 0.5, "outer_atoms_move_out_from_slab_middle_A": [{"Ag": -0.02, "Zn": 0.0}, {"Ca": -0.06, "Y": -0.12}]}, "ground_state": {"method": "r²SCAN", "program": "dft", "energy_above_hull_meV_per_atom": 35, "magnetic_order": "none"}, "notes_on_the_results": {"notes": ["Another cut of this face gives 1.1 J/m²."]}, "run_times": {"this_property": ["The learned potential PET-OMat, first guess at the structure, which DFT may not use (4 atoms): 10 s on 4 vCPUs (AMD EPYC).", "The learned potential PET-OMat, screening and relaxations of candidate slabs, 3 runs (at most 112 atoms): from 18 s (1 face) to 1.8 min (14 faces) on 16 vCPUs (AMD EPYC), summing to 2.5 min.", "r²SCAN relaxation in a fixed cell, 4 runs (cell with vacuum, 4 steps): from 13 s (16 atoms, 64 k-points) to 53 s (32 atoms, 30 k-points) on 16 vCPUs, summing to 2.2 min.", "r²SCAN relaxation in a fixed cell (8 atoms, 100 k-points, cell with vacuum, 4 steps): 39 s on 4 vCPUs (Intel Xeon).", "r²SCAN single point, 4 runs (cell with vacuum): from 13 s (16 atoms, 121 k-points) to 97 s (32 atoms, 60 k-points) on 16 vCPUs, summing to 3.1 min.", "r²SCAN single point, 6 runs: from 24 s (4 atoms, 2,025 k-points) to 83 s (4 atoms, 2,288 k-points) on 4 vCPUs (Intel Xeon), summing to 5.0 min.", "Together these used 2.5 vCPU-hours.", "These runs were for 5 cuts of its faces together."]}}